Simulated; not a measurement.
{"formula": "YGaO3", "space_group": "P6_3/mmc", "property": "relaxed structure and formation energy", "method": {"name": "r²SCAN", "program": "dft", "known_error": "On oxides and halides in our tests, it missed measured formation enthalpies by 0.07 eV per atom and volumes by 1% on average. Its competing phases and elements may have used one too. Put on one zero, their energies agreed within 0.13 meV per atom in nine of ten, but about one magnetic run in fifty ended in another state."}, "notes": ["A learned potential took the relaxation's first steps, and DFT finished it. No distortion of lower symmetry was looked for, except any that an order of spins or orbitals brings, so the crystal may be unstable against one.", "The hull is built from a list of measured and predicted phases of these elements, in the same method. Most of those were relaxed by a learned potential and then loosely by DFT, which in a few left the potential's cell as it was.", "In our tests the cohesive energies of 22 transition metals missed by 0.4 eV per atom on average, and a compound carries its elements' errors in proportion.", "A label such as O1 counts that element's sites, in the structure's order.", "The formation energy is relative to hcp Y (ferromagnetic in r²SCAN, unlike the real metal; the moments lower that metal by about 40 meV per Y atom), α-Ga and O₂ molecules.", "Another structure of this formula, one from the Materials Project in space group P6_3cm, lies 18 meV per atom below the crystal.", "The gap in r²SCAN is typically 20 to 30% too narrow, by our tests."], "structure": {"cell": {"a": 3.52, "c": 11.52}, "sites": [["Y", "2a", 0, 0, 0], ["Ga", "2c", "1/3", "2/3", 0.25], ["O", "2b", 0, 0, 0.25], ["O", "4f", "1/3", "2/3", 0.0871]], "relaxed_in": "r²SCAN", "before_relaxation": {"source": "a calculated one from the Alexandria database", "space_group": "P6_3/mmc", "cell": {"a": 3.563, "c": 11.645}, "sites": [["Y", "2a", 0, 0, 0], ["Ga", "2c", "1/3", "2/3", 0.25], ["O", "2b", 0, 0, 0.25], ["O", "4f", "1/3", "2/3", 0.0868]]}}, "values": {"formation_energy_eV_per_atom": -2.975, "energy_above_hull_meV_per_atom": 56, "cohesive_energy_eV_per_atom": 6.07, "band_gap_eV": 3.29, "gap_is_direct": false, "least_direct_gap_eV": 3.59, "density_g_per_cm3": 5.55, "volume_Å3_per_atom": 12.36, "magnetic_order": "none", "dimensions_of_bonding": 3, "is_polar": false, "nearest_neighbours_Å": {"Ga–O": 1.88, "Y–O": 2.27}, "neighbours": {"Y": "8 O (6 at 2.27 and 2 at 2.88 Å)", "Ga": "5 O (2 at 1.88 and 3 at 2.03 Å) [GaO₅ trigonal bipyramid]", "O1": "3 Ga at 2.03 Å and 2 Y at 2.88 Å", "O2": "1 Ga at 1.88 Å and 3 Y at 2.27 Å"}, "shortest_distances_of_other_pairs_Å": {"Y–Y": 3.52, "Ga–Ga": 3.52, "Y–Ga": 3.52}, "lowest_mixture_of_other_formulas": [{"formula": "Y3Ga5O12", "space_group": "Ia-3d", "share_of_atoms": 0.8, "formation_energy_eV_per_atom": -2.82, "structure_is_from": "the Materials Project"}, {"formula": "Y2O3", "space_group": "Ia-3", "share_of_atoms": 0.2, "formation_energy_eV_per_atom": -3.871, "structure_is_from": "the Materials Project"}], "energy_above_that_mixture_meV_per_atom": 56}, "notes_on_the_results": {"notes": ["Through its 8 O, Y shares edges with 6 Y and 6 Ga, and corners with 2 Y. Through its 5 O, Ga shares edges with 6 Y, and corners with 6 Ga (Ga–O–Ga 120°).", "Another structure of this formula, one built by analogy in space group Pnma, lies 25 meV per atom below the crystal. That structure has a formation energy of −3.000 eV per atom and 11.0 Å³ per atom, and is listed with 20 atoms in its primitive cell. On its own mesh of k-points, that structure's gap is 4.8 eV in r²SCAN.", "The relaxed crystal is itself among the listed phases, one built by analogy.", "No moments survive from a start with parallel spins.", "The band gap is indirect, from K to Γ. The least direct gap lies at Γ."]}, "run_times": {"relaxation_and_ground_state": ["The learned potential PET-MAD, first guess at the structure, which DFT may not use (10 atoms): 14 s on 4 vCPUs (AMD EPYC).", "r²SCAN single point, 2 runs (10 atoms): 9 s (98 k-points, spin-polarised) and 10 s (484 k-points) on 4 vCPUs (AMD EPYC).", "r²SCAN relaxation (10 atoms, 98 k-points, 5 steps): 11 s on 4 vCPUs (AMD EPYC).", "r²SCAN single point with band energies, 2 runs (10 atoms, 98 k-points): 5 s (bands at 6 k-points) and 9 s (bands at 58 k-points) on 4 vCPUs (AMD EPYC).", "Together these used 3.9 vCPU-minutes."]}}